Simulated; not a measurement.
{"formula": "RbCeSe2", "space_group": "R-3m", "property": "relaxed structure and formation energy", "method": {"name": "r²SCAN+rVV10", "program": "dft", "known_error": "On compounds with a large volume per atom in our tests, it missed measured formation enthalpies by 0.06 eV per atom and volumes by 1.7% on average."}, "notes": ["A learned potential took the relaxation's first steps, and DFT finished it. No distortion of lower symmetry was looked for, except any that an order of spins or orbitals brings, so the crystal may be unstable against one.", "The hull is built from a list of measured and predicted phases of these elements, in the same method. Most of those were relaxed by a learned potential and then loosely by DFT, which in a few left the potential's cell as it was.", "The formation energy is relative to bcc Rb, fcc Ce and trigonal Se.", "Our list of phases has no other structure of this formula, so none was compared.", "r²SCAN leaves the 4f electron of trivalent Ce at the Fermi level, which can make an insulator a metal. A partly filled 4f shell has several states in r²SCAN, and a calculation can end in one that is up to 0.1 eV per atom above the lowest.", "Its gap is called direct or indirect in the zone of the magnetic cell, which is twice as large as the crystal's primitive cell and folds its bands.", "r²SCAN+rVV10 can choose the wrong magnetic order, or give one to a crystal that really has none.", "The moment on Ce is the spin alone, without the orbital moment, which opposes the spin and is usually larger."], "caution": "Some of these results are doubtful; see the notes after them.", "structure": {"cell": {"a": 4.394, "c": 23.62}, "sites": [["Rb", "3a", 0, 0, 0], ["Ce", "3b", 0, 0, 0.5], ["Se", "6c", 0, 0, 0.2343]], "relaxed_in": "r²SCAN+rVV10", "before_relaxation": {"source": "a measured one from the Crystallography Open Database", "space_group": "R-3m", "cell": {"a": 4.387, "c": 23.656}, "sites": [["Rb", "3a", 0, 0, 0], ["Ce", "3b", 0, 0, 0.5], ["Se", "6c", 0, 0, 0.2345]]}}, "values": {"formation_energy_eV_per_atom": -2.017, "energy_above_hull_meV_per_atom": 0, "cohesive_energy_eV_per_atom": 4.66, "band_gap_eV": 0.99, "gap_is_direct": true, "least_direct_gap_eV": 0.99, "density_g_per_cm3": 4.84, "volume_Å3_per_atom": 32.91, "magnetic_order": "antiferromagnetic", "kind_of_order_is_decided_in_this_method": false, "net_moment_μB_per_formula_unit": 0.0, "dimensions_of_bonding": 3, "is_polar": false, "nearest_neighbours_Å": {"Ce–Se": 3.0, "Rb–Se": 3.45}, "neighbours": {"Rb": "6 Se at 3.45 Å [RbSe₆ octahedron, angles 79 to 101°]", "Ce": "6 Se at 3.00 Å [CeSe₆ octahedron, angles 86 to 94°]", "Se": "3 Ce at 3.00 Å and 3 Rb at 3.45 Å"}, "lowest_mixture_of_other_formulas": [{"formula": "Rb2Ce3Se6", "space_group": "C2/m", "share_of_atoms": 0.55, "formation_energy_eV_per_atom": -1.959, "structure_is_from": "Alexandria"}, {"formula": "RbCe2Se3", "space_group": "P6_3/mmc", "share_of_atoms": 0.3, "formation_energy_eV_per_atom": -2.04, "structure_is_from": "Alexandria"}, {"formula": "Rb2Se", "space_group": "Pnma", "share_of_atoms": 0.15, "formation_energy_eV_per_atom": -1.264, "structure_is_by_analogy": true}], "energy_above_that_mixture_meV_per_atom": -138}, "measured": ["Measured at 153 K: a = 4.387 Å and c = 23.656 Å (Deng et al., Inorganic Chemistry, 2002; COD 4318770). The relaxed volume is 0.2% larger. In the measured cell, the relaxed fractional coordinates put every atom within 0.01 Å of its measured place.", "Measured: volume 32.86 Å³/atom (153 K, diffraction)."], "notes_on_the_results": {"notes": ["The lowest orders that were compared lie within 1 meV per magnetic atom of each other, so in this method the crystal would order only below about 10 K, if at all, unless other pairs of spins couple more strongly.", "Through its 6 Se, Ce shares edges with 6 Ce. That count leaves out Rb.", "The Rb₂Se in the mixture lies 3 meV per atom below a measured form, which is in space group Fm-3m (COD 1535077).", "The relaxed crystal is itself among the listed phases, one from the Materials Project, and the Materials Project or the COD lists a sample in its space group.", "The magnetic order is undecided, since the lowest states are too close to rank with confidence.", "Beside the open 4f shell of trivalent Ce, the gap in r²SCAN+rVV10 usually opens at the 4f levels, and one of this size was typically a third of HSE06's in our tests."]}, "run_times": {"relaxation_and_ground_state": ["r²SCAN+rVV10 single point, 7 runs: from 9 s (4 atoms, 196 k-points, light settings) to 36 s (4 atoms, 392 k-points, spin-polarised) on 4 vCPUs (AMD EPYC), summing to 2.6 min.", "r²SCAN+rVV10 single point, 3 runs (8 atoms, spin-polarised): from 10 s (100 k-points, light settings) to 33 s (196 k-points) on 16 vCPUs (AMD EPYC), summing to 56 s.", "r²SCAN+rVV10 relaxation (4 atoms, 196 k-points, spin-polarised, 5 steps): 63 s on 4 vCPUs (AMD EPYC).", "r²SCAN+rVV10 single point with band energies, 2 runs (8 atoms, 196 k-points, spin-polarised): 26 s (bands at 32 k-points) and 46 s (bands at 142 k-points) on 16 vCPUs (AMD EPYC).", "Together these used 49 vCPU-minutes."]}}